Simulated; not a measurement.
{"formula": "Bi2MnTe4", "space_group": "R-3m", "property": "relaxed structure and ground state", "method": {"name": "r²SCAN+D3", "program": "dft", "in_general": "The crystal is relaxed with density functional theory in a plane-wave PAW code, using r²SCAN+D3, with spin. That is r²SCAN, a meta-GGA functional, with the D3(BJ) correction for dispersion forces. DFT starts from a learned potential's guess (PET-MAD or PET-OMat) where that lies near the starting structure, and from the starting structure too where the guess goes far. A few collinear magnetic orders are tried wherever a moment survives, and the relaxation keeps the starting symmetry unless such an order lowers it. All this is at 0 K, for perfectly ordered crystals, without zero-point energy, spin–orbit coupling or a Hubbard U. D3 adds an attraction between pairs of atoms, whose strength goes by their elements and their numbers of neighbours. It is used with Becke–Johnson damping and without its three-body term. D4 has one, but its pair terms differ too, since they depend on charges and have other fitted numbers. In the binding between layers, chains or molecules, that difference outweighed the triples in about half of 38 crystals that we compared. For some elements the pairs' strength can change abruptly with the number of neighbours, which put steps of up to 75 meV per atom in the energies of their measured crystals as we scaled the cells. Such steps turned up with Cr, Mn, Fe, Co, Ni, Ge, Mo, Tc, Ru, Pd, In, Sn, W, Re, Tl and Pb, though seldom with some of them.", "caveats": ["Spin–orbit coupling, which is left out, may narrow or close this gap. In our tests on 266 insulators with bismuth, pooled over methods from PBE and r²SCAN to hybrids and G₀W₀, it took 0.45 eV off the gap in the median, and up to 1.7."]}, "notes": ["The dispersion term of r²SCAN+D3 can change abruptly with an atom's number of neighbours. As we scaled measured crystals' cells, this put steps of up to 75 meV per atom in the energies of some with Mn. We didn't check this crystal or its elements' references for such a step. One could make its cell and energy wrong."], "caution": "Some of these results are doubtful; see the notes after them.", "values": {"volume_Å3_per_atom": 31.9, "density_g_per_cm3": 7.31, "formation_energy_eV_per_atom": -0.357, "band_gap_eV": 0.94, "least_direct_gap_eV": 1.06, "magnetic_order": "antiferromagnetic", "net_spin_moment_μB_per_formula_unit": 0.0, "largest_atomic_spin_moment_μB": 4.47}, "structure": {"cell": {"a": 4.307, "c": 41.698}, "sites": [["Bi", "6c", 0, 0, 0.4216], ["Mn", "3a", 0, 0, 0], ["Te", "6c", 0, 0, 0.1298], ["Te", "6c", 0, 0, 0.2963]], "relaxed_in": "r²SCAN+D3", "starting_structure": "a measured one from the Crystallography Open Database", "before_relaxation": {"space_group": "R-3m", "cell": {"a": 4.334, "c": 40.91}, "sites": [["Bi", "6c", 0, 0, 0.4249], ["Mn", "3a", 0, 0, 0], ["Te", "6c", 0, 0, 0.1333], ["Te", "6c", 0, 0, 0.2944]]}}, "measured": ["Measured at an unlisted temperature: a = 4.334 Å and c = 40.910 Å (Lee et al., CrystEngComm, 2013; COD 7210230). The relaxed volume is 0.7% larger. In the measured cell, the relaxed fractional coordinates put every atom within 0.15 Å of its measured place."], "notes_on_the_results": {"notes": ["Relaxed Bi₂MnTe₄: space group R-3m, 7 atoms in the primitive cell, 31.90 Å³ per atom, 7.31 g/cm³", "Neighbours: Bi has 6 Te (3 at 3.03 and 3 at 3.28 Å) [BiTe₆ octahedron, angles 82 to 94°]. Mn has 6 Te at 2.93 Å [MnTe₆ octahedron, angles 85 to 95°]. Te1 has 3 Bi at 3.03 Å. Te2 has 3 Mn at 2.93 Å and 3 Bi at 3.28 Å.", "The strongest bonds, judged by their lengths, form layers, and the shortest contact between those is Te–Te at 3.95 Å.", "DFT ends in this structure both from the starting structure and from a learned potential's guess.", "Formation energy: −0.357 eV per atom, from rhombohedral Bi (space group R-3m), antiferromagnetic δ-Mn (space group Im-3m, not its usual form) and trigonal Te (space group P3_121).", "D3's coefficients for Mn aren't steady in this crystal. As its lengths go from 85% to 102%, their change moves D3's energy by 23 meV per atom, by the program s-dftd3. In our tests of HSE06+D3, crystals in which it moved by over 8 meV per atom typically came out 2% larger in volume than in r²SCAN+rVV10, and others 3% smaller. So this cell and its energy may be false.", "Magnetism: antiferromagnetic, with no net moment. Spins are parallel out to 12.92 Å, and opposed in all of the Mn–Mn pairs at 14.12 Å and in all at 14.76 Å. The spins form alternating (001) layers, 13.9 Å apart. The moments within atomic spheres, whose radii are about 0.4 of each atom's shortest bond and so grow with it, are Mn ±4.47, Te1 ±0.05 μB.", "This is the lowest state found from five collinear starts. On the structure relaxed from parallel spins, rougher runs with fewer k-points give the states these energies in meV per Mn, by the share of Mn–Mn pairs that are opposed: this order (none at 4.31 Å, none at 7.46 Å and all at 14.14 Å), −0.5; parallel, 0; 2/3 at 4.31 Å, 2/3 at 7.46 Å and 1/3 at 14.14 Å, +0.8; 2/3 at 4.31 Å, 2/3 at 7.46 Å and 2/3 at 14.14 Å, +1.0. With each relaxed and with the full k-points, this state lies 2.4 meV per Mn below parallel spins. The list leaves out further states, from +1.0 up.", "Band gap (r²SCAN+D3): 0.94 eV, indirect. The least direct gap is 1.06 eV. That is in the zone of the magnetic cell, which is twice as large as the crystal's primitive cell and folds its bands. Spin–orbit coupling, which is left out, may narrow or close this gap. In our tests on 266 insulators with bismuth, pooled over methods from PBE and r²SCAN to hybrids and G₀W₀, it took 0.45 eV off the gap in the median, and up to 1.7."], "on_the_method": {"caveats": ["D3's coefficients for Mn aren't steady in this crystal. As its lengths go from 85% to 102%, their change moves D3's energy by 23 meV per atom, by the program s-dftd3. In our tests of HSE06+D3, crystals in which it moved by over 8 meV per atom typically came out 2% larger in volume than in r²SCAN+rVV10, and others 3% smaller. So this cell and its energy may be false.", "D3's coefficients change steeply with this crystal's size, which may have given it a false cell, energy, modulus or magnetic order."]}}, "run_times": {"this_calculation": ["r²SCAN+D3 single point, 9 runs (spin-polarised): from 8 s (7 atoms, 49 k-points, light settings) to 54 s (7 atoms, 200 k-points) on 4 vCPUs, summing to 3.3 min.", "r²SCAN+D3 single point, 2 runs (spin-polarised, light settings): 12 s (14 atoms, 64 k-points) and 28 s (28 atoms, 32 k-points) on 16 vCPUs (AMD EPYC).", "r²SCAN+D3 relaxation, 2 runs (7 atoms, 49 k-points, spin-polarised): 91 s (5 steps) and 1.8 min (11 steps) on 4 vCPUs (Intel Xeon).", "r²SCAN+D3 relaxation, 4 runs (spin-polarised): from 30 s (7 atoms, 100 k-points, 7 steps) to 38 s (14 atoms, 100 k-points, 4 steps) on 16 vCPUs (AMD EPYC), summing to 2.3 min.", "r²SCAN+D3 single point with band energies, 3 runs (14 atoms, 100 k-points, spin-polarised): from 14 s (bands at 12 k-points) to 43 s (bands at 58 k-points) on 16 vCPUs (AMD EPYC), summing to 77 s.", "s-dftd3, D3 dispersion energies at several volumes (7 atoms): 1 s on 4 vCPUs (AMD EPYC).", "Together these used 94 vCPU-minutes."]}}